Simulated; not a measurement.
{"material": "amorphous Hf₈₂W₁₈ oxide", "family": "optical oxide films and glasses", "design": {"base": "Hf", "second": "W", "second_percent": 18, "third": null, "third_percent": 0, "fourth": null, "fourth_percent": 0}, "nominal_atomic_percent": {"Hf": 25.79, "O": 68.55, "W": 5.66}, "method": "One cell of this glass, which learned potentials quenched from the melt and DFT then relaxed. One cell's values scatter about the glass's. Springs kept the hot anions from pairing. So fast a quench leaves more disorder than a real glass has, and the composition may really crystallise or unmix. VASP then calculated the cells in r²SCAN+rVV10 at one k-point, without spin. A cell counts as relaxed if no force is over 0.15 eV/Å. A learned potential proposes how the ions follow a strain or a field, and directions in which it slides are pinned. That can leave one cell's modulus a fifth too high. The moduli are Voigt's averages, an upper bound. Neighbours are counted within 1.32 times the cation's usual distance to its three nearest anions, and their means are over the cations. The mean bond length averages each kind of bond's median. The formation energy is from the elements' crystals and molecules, whose runs had their own cutoff and k-meshes, with no correction. The electrons' responses are plain r²SCAN's. The spectrum is of independent electrons on a finer mesh, with the empty bands raised by HSE06's shift. Tauc's line is fitted where α is 30,000 to 200,000 per cm, and no gap is given where it ends well below the cells' lowest transitions. The index is at 633 nm, from ε∞ in a finite field, with that spectrum's dispersion.", "check_against_measurements": {"summary": "Against measurements on dense films and bulk glasses of oxides and oxynitrides, this method's mean error, and its root-mean-square error in a change, were: density 1% low and 5% (45 cases); Young's modulus 18% low and 21% (29 cases); index 1% high and 3% (34 cases); dielectric constant κ 3% low and 37% (76 cases); Tauc gap 13% low and 23% (31 cases, and 1 with no value). Over amorphous materials of all sorts, they were 1% high and 2% for 50 bond lengths, and 1% high and 13% for 53 coordination numbers. No formation energy or thermal conductivity was compared.", "properties": {"density": {"bar": "met", "least_change_taken_as_resolved": "12%"}, "Young's modulus": {"bar": "missed, with an error in a change of 21% (23% among films), against a bar of 11% and 64% for predicting no change", "least_change_taken_as_resolved": "26%"}, "refractive index": {"bar": "missed, with an error in a change of 4.1% among films, against a bar of 3.5% and 19% for predicting no change", "least_change_taken_as_resolved": "7%"}, "dielectric constant κ": {"bar": "missed, with an error in a change of 37% (45% among films), against a bar of 15% and 90% for predicting no change", "least_change_taken_as_resolved": "57%"}, "Tauc gap": {"bar": "missed, with an error in a change of 23%, against a bar of 9% and 39% for predicting no change", "least_change_taken_as_resolved": "26%"}, "mean bond length": {"bar": "missed, with an error in a change of 2.7% among films, against a bar of 2% and 22% for predicting no change", "least_change_taken_as_resolved": "4%"}, "mean coordination number": {"bar": "missed, with an error in a change of 13% (15% among films), against a bar of 10% and 69% for predicting no change", "least_change_taken_as_resolved": "17%"}}}, "atoms_in_the_cell": {"Hf": 26, "O": 70, "W": 6}, "density_g_per_cm3": 7.884, "youngs_modulus_gpa": 89.387, "mean_coordination": 6.031, "mean_bond_length_angstrom": 2.054, "formation_energy_ev_per_atom": -3.328, "static_dielectric_constant": 15.387, "refractive_index": 2.002, "tauc_gap_ev": 4.247, "bulk_modulus_gpa": 76.759, "shear_modulus_gpa": 34.224, "electronic_dielectric_constant": 3.862, "hse06_gap_between_levels_at_gamma_ev": 4.11, "failures": [], "structure_from_the_learned_potential": {"cubic_cell_side_angstrom": 11.358, "positions_angstrom": {"Hf": [[8.846, 8.739, 10.955], [10.244, 1.232, 11.22], [6.374, 4.141, 6.192], [3.728, 3.336, 0.42], [3.72, 0.595, 9.449], [9.596, 6.56, 2.218], [7.08, 2.654, 9.848], [6.585, 11.014, 8.589], [5.037, 7.966, 10.142], [1.627, 8.41, 7.119], [7.64, 6.064, 9.248], [0.667, 10.123, 10.238], [1.135, 7.134, 3.914], [0.223, 0.752, 7.588], [11.01, 10.143, 1.859], [8.628, 1.495, 6.519], [9.733, 9.201, 7.917], [11.205, 10.13, 5.064], [2.837, 8.442, 1.16], [6.552, 8.347, 1.942], [10.1, 4.837, 10.528], [0.376, 4.085, 1.646], [2.405, 0.665, 1.744], [4.496, 4.467, 8.88], [9.213, 6.764, 5.919], [2.883, 2.675, 6.739]], "O": [[9.305, 6.671, 10.539], [4.111, 1.795, 2.697], [9.809, 4.824, 1.251], [7.644, 6.762, 2.178], [4.412, 4.071, 6.805], [0.494, 8.955, 3.487], [2.281, 0.743, 7.673], [5.727, 0.986, 9.889], [10.083, 1.036, 1.892], [9.84, 11.0, 6.811], [9.368, 4.667, 8.469], [0.43, 5.741, 2.69], [3.353, 1.416, 11.331], [8.954, 1.488, 4.426], [3.226, 10.271, 1.813], [10.118, 2.132, 7.887], [1.84, 10.149, 5.651], [8.189, 9.872, 9.107], [2.044, 2.946, 1.688], [0.83, 0.17, 0.576], [2.828, 5.564, 8.34], [11.31, 0.612, 9.574], [4.122, 4.536, 2.07], [11.094, 3.031, 3.325], [0.502, 10.043, 8.024], [0.73, 5.614, 11.337], [10.885, 5.6, 6.433], [8.424, 1.78, 10.948], [10.487, 8.808, 9.675], [8.779, 7.309, 7.901], [0.014, 0.903, 5.379], [0.359, 4.842, 9.048], [0.983, 8.983, 0.616], [7.617, 5.654, 5.823], [3.577, 2.595, 8.695], [4.809, 10.245, 5.244], [2.684, 7.358, 2.74], [3.354, 9.332, 7.426], [6.433, 8.983, 3.813], [3.026, 7.307, 10.647], [11.059, 3.082, 11.269], [5.263, 9.761, 9.502], [2.599, 10.423, 10.012], [7.162, 10.935, 6.47], [5.983, 8.343, 6.737], [3.392, 1.198, 5.476], [9.952, 10.619, 3.628], [8.003, 4.457, 10.455], [6.582, 4.153, 8.278], [4.9, 8.144, 0.819], [0.926, 3.064, 7.035], [1.157, 7.491, 8.87], [5.366, 3.56, 10.629], [6.96, 2.371, 5.982], [10.043, 6.875, 4.113], [5.48, 3.846, 4.303], [7.659, 1.396, 8.32], [7.039, 7.641, 10.465], [9.482, 3.472, 6.001], [1.955, 7.122, 5.692], [10.936, 8.456, 6.266], [4.746, 0.149, 7.602], [10.009, 10.489, 0.068], [3.004, 4.62, 10.539], [5.491, 6.293, 9.073], [0.887, 0.275, 3.11], [8.423, 8.708, 5.661], [7.537, 9.576, 0.914], [2.697, 3.669, 4.679], [9.92, 8.325, 1.41]], "W": [[3.987, 3.413, 3.478], [1.728, 5.992, 9.751], [3.533, 10.849, 6.293], [10.547, 1.354, 3.65], [10.619, 4.021, 7.274], [6.716, 9.374, 5.585]]}}, "structure_relaxed_by_dft": {"cubic_cell_side_angstrom": 11.307, "positions_angstrom": {"Hf": [[8.768, 8.707, 10.921], [10.254, 1.24, 11.154], [6.313, 4.165, 6.117], [3.72, 3.27, 0.383], [3.774, 0.444, 9.44], [9.524, 6.509, 2.175], [7.043, 2.689, 9.749], [6.596, 11.009, 8.502], [4.974, 8.018, 10.024], [1.625, 8.328, 7.085], [7.553, 6.064, 9.179], [0.652, 10.029, 10.202], [1.123, 7.105, 3.886], [0.258, 0.73, 7.562], [10.927, 10.078, 1.855], [8.619, 1.52, 6.438], [9.696, 9.147, 7.879], [11.138, 10.085, 5.05], [2.814, 8.402, 1.13], [6.456, 8.287, 1.974], [9.959, 4.77, 10.511], [0.397, 4.073, 1.626], [2.402, 0.651, 1.742], [4.438, 4.446, 8.822], [9.187, 6.728, 5.9], [2.903, 2.619, 6.706]], "O": [[9.234, 6.636, 10.562], [4.15, 1.798, 2.607], [9.745, 4.728, 1.272], [7.57, 6.716, 2.052], [4.363, 4.069, 6.753], [0.49, 8.924, 3.478], [2.323, 0.657, 7.645], [5.764, 1.019, 9.84], [10.061, 1.082, 1.87], [9.829, 10.947, 6.779], [9.26, 4.585, 8.462], [0.383, 5.752, 2.646], [3.322, 1.346, 11.251], [8.921, 1.5, 4.368], [3.217, 10.203, 1.841], [10.099, 2.111, 7.867], [1.835, 10.07, 5.631], [8.161, 9.857, 9.05], [2.042, 2.885, 1.702], [0.831, 0.127, 0.59], [2.773, 5.541, 8.289], [0.028, 0.6, 9.542], [4.019, 4.55, 2.009], [11.09, 3.067, 3.348], [0.505, 9.964, 7.996], [0.711, 5.609, 0.005], [10.839, 5.569, 6.449], [8.493, 1.908, 10.794], [10.41, 8.754, 9.66], [8.768, 7.247, 7.89], [0.027, 0.92, 5.371], [0.305, 4.801, 9.016], [0.947, 8.906, 0.631], [7.541, 5.696, 5.79], [3.635, 2.521, 8.634], [4.822, 10.136, 5.217], [2.677, 7.32, 2.717], [3.366, 9.246, 7.42], [6.454, 8.739, 3.915], [2.991, 7.25, 10.562], [11.082, 3.084, 11.208], [5.178, 9.902, 9.529], [2.608, 10.236, 10.03], [7.185, 10.984, 6.346], [6.055, 8.511, 6.99], [3.39, 1.14, 5.418], [9.899, 10.586, 3.616], [7.867, 4.513, 10.442], [6.531, 4.172, 8.215], [4.862, 8.131, 0.743], [0.964, 3.009, 7.058], [1.076, 7.441, 8.826], [5.335, 3.564, 10.569], [6.945, 2.412, 5.931], [9.941, 6.871, 4.075], [5.431, 3.873, 4.235], [7.64, 1.427, 8.234], [6.974, 7.713, 10.3], [9.475, 3.47, 5.976], [1.965, 7.055, 5.653], [10.903, 8.385, 6.237], [4.776, 0.145, 7.521], [9.935, 10.463, 0.061], [2.914, 4.524, 10.468], [5.405, 6.289, 9.036], [0.888, 0.294, 3.118], [8.436, 8.71, 5.756], [7.489, 9.511, 0.993], [2.663, 3.593, 4.645], [9.863, 8.295, 1.418]], "W": [[3.94, 3.406, 3.411], [1.689, 5.962, 9.726], [3.527, 10.764, 6.264], [10.539, 1.382, 3.625], [10.6, 3.986, 7.304], [6.712, 9.361, 5.629]]}}, "run_times": ["melt and quench on the learned potential PET-MAD-S 1.6 (with VASP's single points, to correct its pressure), 2 runs (102 atoms): 9,828 to 10,157 s each on 4 vCPUs (AMD EPYC).", "r²SCAN+rVV10 relaxation in VASP, 6 runs (98 to 102 atoms): 421 to 1,506 s each on 16 vCPUs (AMD EPYC, Intel Xeon).", "r²SCAN response to a field in VASP, 4 runs (98 to 102 atoms): 1,253 to 3,236 s each on 16 vCPUs (AMD EPYC, Intel Xeon).", "r²SCAN+rVV10 force constants in VASP, 4 runs (98 to 102 atoms): 742 to 1,109 s each on 16 vCPUs (AMD EPYC).", "r²SCAN+rVV10 elastic constants in VASP, 6 runs (98 to 102 atoms): 1,043 to 2,907 s each on 16 vCPUs (AMD EPYC, Intel Xeon).", "HSE06 levels in VASP, 4 runs (98 to 102 atoms): 247 to 377 s each on 16 vCPUs (Intel Xeon).", "r²SCAN optical spectrum in VASP, 4 runs (98 to 102 atoms): 633 to 1,374 s each on 16 vCPUs (AMD EPYC, Intel Xeon).", "melt and quench on the learned potential PET-MAD-S 1.6, 4 runs (98 to 102 atoms): 9,633 to 11,331 s each on 4 vCPUs (AMD EPYC).", "r²SCAN response to a field in VASP (again, by damped steps, as the Born charges had missed their sum rule) (102 atoms): 4,124 s on 16 vCPUs (AMD EPYC)."]}